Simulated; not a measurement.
{"formula": "ScF3", "space_group": "R-3c", "property": "spin–orbit splittings at the band edges", "method": {"name": "r²SCAN with spin–orbit coupling", "program": "dft", "known_error": "In our tests on 11 semiconductors with no atom heavier than tellurium, r²SCAN's split-off energies were typically 5% under the measured ones (in Carrier and Wei, arXiv:cond-mat/0403409), while its gaps are usually too narrow, and its spin splittings have had only one test against measurement (Sakano et al., arXiv:1205.3005)."}, "notes": ["The bands, and so the gap, were made self-consistent with spin–orbit coupling, with no atom moved.", "The crystal has an inversion, which with time reversal keeps every level twofold, so no band's spins are split.", "The remaining notes are on the crystal's structure and ground state.", "The gap of a halide in r²SCAN is typically 25 to 35% too narrow, by our tests."], "caution": "The crystal's structure or ground state is in some doubt; see the notes after the results.", "values": {"r²SCAN_gap_without_the_coupling_eV": 7.06, "r²SCAN_gap_with_the_coupling_eV": 7.04, "valence_top_at": "Γ", "conduction_bottom_at": "Γ", "valence_spin_splitting_meV": 0, "valence_spin_splitting_coefficient_α_eV_Å": 0, "conduction_spin_splitting_meV": 0, "conduction_spin_splitting_coefficient_α_eV_Å": 0}, "structure": {"cell": {"a": 5.639, "c": 13.953}, "sites": [["Sc", "6b", 0, 0, 0], ["F", "18e", 0.4562, 0, 0.25]], "relaxed_in": "r²SCAN", "starting_structure": "a calculated one from the Open Quantum Materials Database"}, "ground_state": {"method": "r²SCAN", "program": "dft", "energy_above_hull_meV_per_atom": 0, "magnetic_order": "none"}, "notes_on_the_results": {"notes": ["Without the coupling, the valence edge at Γ has three levels within 41 meV. With it, the second pair of levels there lies 15 meV lower than the first, and the third 58 meV lower. The closest fit to one threefold level has a split-off energy of 32 meV. That doesn't count as a value, since unrelated levels can fit so small an energy by chance.", "Without the coupling, the conduction edge at Γ has three levels within 3.4 meV. With it, the second pair of levels there lies 2.4 meV higher than the first, and the third 22 meV higher. The closest fit to one threefold level has a split-off energy of 21 meV, with the reverse of the coupling's sign in p orbitals. That doesn't count as a value, since unrelated levels can fit so small an energy by chance.", "The remaining notes are on the crystal's structure and ground state.", "The crystal's relaxation moved far from the starting structure."]}, "run_times": {"this_property": ["r²SCAN+SOC single point with band energies (8 atoms, 4×4×4 k-mesh, with a search for the band edges over many further k-points): 5 s on 16 vCPUs (AMD EPYC)."]}}